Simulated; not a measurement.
{"formula": "Ge7Si9", "space_group": "P1", "property": "effective masses", "method": {"name": "r²SCAN without spin–orbit coupling or phonons, as the bare bands' conductivity masses, averaged over each edge's carriers at 300 K", "program": "The DFT code and BoltzTraP2 26.3.1", "known_error": "In our tests against HSE06 with spin–orbit coupling, r²SCAN's mean masses were 8% off for the electrons of 12 semiconductors and 13% off for the holes of nine, which were mostly too light."}, "notes": ["A carrier's mass is the harmonic mean over directions.", "The distance to the next band is the least at one k-point, among the states within 0.1 eV of the edge.", "Coordinates of k are in the reciprocal axes of the conventional cell."], "values": {"electron_mass_mₑ": 0.31, "electron_masses_by_direction_mₑ": {"along a": 0.23, "along b": 0.27, "along c": 0.64}, "electron_density_of_states_mass_mₑ": 0.69, "effective_density_of_conduction_states_at_300_K_per_cm3": 1.4e+19, "conduction_bottom_at": "zone-boundary point k = (0, 0, 0.5)", "distance_to_the_next_conduction_band_eV": 0.02, "hole_mass_mₑ": 0.29, "hole_masses_by_direction_mₑ": {"at 14° from a": 0.22, "at 15° from the normal to the ab plane": 0.31, "at 6° from the normal to the ac plane": 0.39}, "hole_density_of_states_mass_mₑ": 0.68, "effective_density_of_valence_states_at_300_K_per_cm3": 1.4e+19, "valence_top_at": "Γ", "distance_to_the_next_valence_band_eV": 0.0}, "structure": {"cell": {"a": 7.827, "b": 7.83, "c": 11.069, "alpha": 89.99, "beta": 89.99, "gamma": 90}, "sites": [["Ge", "1a", 0, 0, 0], ["Ge", "1a", 0.0001, 0.004, 0.4937], ["Ge", "1a", 0.0028, 0.5059, 0.4951], ["Ge", "1a", 0.2485, 1, 0.6246], ["Ge", "1a", 0.2507, 0.2586, 0.7467], ["Ge", "1a", 0.4951, 0.2587, 0.3729], ["Ge", "1a", 0.4982, 0.7546, 0.8748], ["Ge", "1a", 0.4992, 0.0001, 0.4965], ["Ge", "1a", 0.502, 0.2548, 0.8774], ["Ge", "1a", 0.7468, 0.5058, 0.6237], ["Ge", "1a", 0.7507, 0.0039, 0.6263], ["Ge", "1a", 0.7504, 0.5097, 0.1217], ["Ge", "1a", 0.7522, 0.2531, 0.2472], ["Ge", "1a", 0.9972, 0.2586, 0.8746], ["Si", "1a", 0.0008, 0.751, 0.8724], ["Si", "1a", 0.0026, 0.5092, 0.9985], ["Si", "1a", 0.0035, 0.2551, 0.3702], ["Si", "1a", 0.2469, 0.2556, 0.2448], ["Si", "1a", 0.247, 0.751, 0.7492], ["Si", "1a", 0.2487, 0.5059, 0.1231], ["Si", "1a", 0.2503, 0.754, 0.2471], ["Si", "1a", 0.2521, 0.5096, 0.622], ["Si", "1a", 0.2521, 0.0039, 0.1254], ["Si", "1a", 0.4966, 0.5058, 0.0009], ["Si", "1a", 0.4966, 0.5096, 0.4977], ["Si", "1a", 0.499, 0.0035, 0.0024], ["Si", "1a", 0.499, 0.7513, 0.3705], ["Si", "1a", 0.7468, 0.0003, 0.1243], ["Si", "1a", 0.7486, 0.2559, 0.7493], ["Si", "1a", 0.7486, 0.7565, 0.2494], ["Si", "1a", 0.7522, 0.7536, 0.7515], ["Si", "1a", 0.9999, 0.7548, 0.3681]], "relaxed_in": "r²SCAN", "starting_structure": "a calculated one from the Open Quantum Materials Database"}, "ground_state": {"method": "r²SCAN", "program": "dft", "energy_above_hull_meV_per_atom": 9, "magnetic_order": "none"}, "notes_on_the_results": {"notes": ["The remaining notes are on the crystal's structure and ground state.", "At its size, the gap in r²SCAN is typically 20 to 40% too narrow, by our tests, and can be under half the real one."]}, "run_times": {"this_property": ["r²SCAN single point with band energies, 6 runs (32 atoms, 36 k-points): from 45 s (bands at 46 k-points) to 3.5 min (bands at 320 k-points) on 16 vCPUs (AMD EPYC), summing to 14 min.", "BoltzTraP2, band interpolation and Boltzmann transport (32 atoms, 11 bands, 651 irreducible k-points): 41 s on 4 vCPUs (AMD EPYC).", "Together these used 3.8 vCPU-hours."]}}